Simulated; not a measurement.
{"formula": "CaGa2S4", "space_group": "Fddd", "property": "point defect", "of": {"defect": "S vacancy", "site": ["S", "32h", 0.0015, 0.2502, 0.6653]}, "method": {"name": "DD-RSH-CAM supercell at one k-point, with the atoms held where r²SCAN left them after a search in PBEsol, and corrected for its size", "program": "VASP 6.6.1, with our DFT code for the band gap and the permittivities, and pydefect 0.10.1 for the correction", "known_error": "Seven anion vacancies' levels were 0.2 eV from measured ones on average."}, "notes": ["Only the nearest neighbours are listed, so longer bonds may be left out.", "The remaining notes are on the crystal's structure and ground state.", "The gap in r²SCAN is typically 20 to 30% too narrow, by our tests."], "caution": "Some of these results are doubtful; see the notes after them.", "values": {"host_band_gap_eV": 4.7, "stable_charges": [2, 0, -1, -2], "further_charges_may_be_stable": true, "transition_levels": [{"charges": "+2/0", "above_valence_band_eV": 2.19, "below_conduction_band_eV": 2.51}, {"charges": "0/-1", "above_valence_band_eV": 3.62, "below_conduction_band_eV": 1.07}, {"charges": "-1/-2", "above_valence_band_eV": 3.78, "below_conduction_band_eV": 0.91}]}, "structure": {"origin_choice": 2, "cell": {"a": 12.15, "b": 20.129, "c": 20.23}, "sites": [["Ca", "8a", 0.125, 0.125, 0.125], ["Ca", "8b", 0.125, 0.125, 0.625], ["Ca", "16g", 0.125, 0.125, 0.3728], ["Ga", "32h", 0.0861, 0.3043, 0.2498], ["Ga", "32h", 0.1243, 0.2617, 0.7507], ["S", "32h", 0.0008, 0.3439, 0.4986], ["S", "32h", 0.0015, 0.2502, 0.6653], ["S", "32h", 0.0014, 0.0002, 0.9147], ["S", "32h", 0.0158, 0.0814, 0.7512]], "relaxed_in": "r²SCAN", "starting_structure": "a calculated one from the Materials Project"}, "ground_state": {"method": "r²SCAN", "program": "our DFT code", "energy_above_hull_meV_per_atom": 0, "magnetic_order": "none"}, "notes_on_the_results": {"notes": ["Charges from +2 to −2 were calculated, in a supercell of 56 atoms whose images lie 11.8 Å apart. There, at one mean-value k-point, away from Γ, VASP relaxed 16 defect structures with PBEsol, and then, with r²SCAN, the best at each charge that the defect held. A relaxation stops, often at its first step in the second functional, once it is predicted to gain under 4 meV more in the first or 8 meV in the second, and that gain is counted. One that runs out of steps may have up to 50 meV left. The size correction (after Kumagai and Oba) uses a static permittivity of 8.9 to 11.3 by axis. Of three sites it is on the one that is lowest at a charge of +2, by 0.34 and 0.51 eV in PBEsol. Its other charges were started only there, and on another site its levels may differ. Of the four sites that S has, only three were calculated.", "VASP then ran DD-RSH-CAM on five of the defect's structures and on the perfect cell, with the atoms held. Those are the states that were stable in r²SCAN or might become so, and the hybrid hasn't tested any other charge. The valence-band top is the perfect cell's highest level, moved by r²SCAN's step from its k-point to the true top, and the gap of 4.7 eV is DD-RSH-CAM's by our DFT code. DD-RSH-CAM's share of exact exchange falls from 100% at short range to 19% at long range, which is the inverse of the crystal's electronic permittivity, and is half way between at 0.4 Å.", "As the Fermi level rises through the gap, the defect's charge seems to go from +2 to 0, then −1, then −2. (+2/0) lies 2.19 eV above the valence-band top and 2.51 eV below the conduction-band bottom. It takes more than one electron at once (negative U), and there the charge +1 lies 0.38 eV higher. (0/−1) lies 3.62 eV above the valence-band top and 1.07 eV below the conduction-band bottom. (−1/−2) lies 3.78 eV above the valence-band top and 0.91 eV below the conduction-band bottom.", "Counting from the valence-band top, the study from r²SCAN's energies, in HSE06's gap of 4.0 eV, has (+2/0) at 1.67 eV; (0/−1) at 3.03 eV; (−1/−2) at 3.24 eV. That puts (+2/0) 2.28 eV, (0/−1) 0.92 eV and (−1/−2) 0.71 eV below HSE06's conduction-band bottom.", "At a charge of +2, one Ga atom nearby moves 1.0 Å away from the site, and then has 4 S at 2.18 to 2.61 Å, while one other Ga atom moves 1.0 Å away from the site. At a charge of 0, its 2 nearest Ga (at first 2.30 Å away) move about 0.25 Å inwards. At a charge of −1, with one unpaired electron and 62% of the atoms' spin on two Ga, its 2 nearest Ga (at first 2.30 Å away) move about 0.4 Å inwards. At a charge of −2, its 2 nearest Ga (at first 2.30 Å away) move about 0.55 Å inwards.", "The study in r²SCAN has these doubts, which the hybrid hasn't tested. With the Fermi level at the conduction-band bottom, Ga on S's site and a distant vacancy of Ga together cost 1.4 eV less, so there this vacancy may turn into such a pair. A separate search, for the crystal's doping limits, found this defect lower, with a formation energy at the valence-band top of 4.67 eV at a charge of −1 and 7.87 eV at −2, though perhaps on another site. So a stable charge or a level may be missing or wrong here.", "The charge −1 is stable by only 0.08 eV, which is within this method's error, so it may not be stable at all."]}, "run_times": {"this_property": ["Our DFT code, r²SCAN DFPT permittivity and Born charges with their ground state (56 atoms, 2×2×2 k-mesh, further k-points of its own for the field's response): 92 s on 16 vCPUs (AMD EPYC).", "Our DFT code, RPA@r²SCAN dielectric matrix at one q-point with its ground state (56 atoms, 1 k-point, 5,160 empty bands, 100 eV screening cutoff): 10 min on 16 vCPUs (AMD EPYC).", "Our DFT code, DD-RSH-CAM single point (56 atoms, 4 k-points): 2.8 min on 32 vCPUs (AMD EPYC).", "Our DFT code, DD-RSH-CAM's screened stand-in single point with band energies (56 atoms, 4 k-points, bands at 4 k-points): 8.0 min on 32 vCPUs (AMD EPYC).", "Our DFT code, r²SCAN single point (56 atoms, 2×2×2 k-mesh): 32 s on 4 vCPUs (AMD EPYC).", "Our DFT code, HSE06 single point with band energies (56 atoms, 4 k-points, bands at 4 k-points): 9.2 min on 32 vCPUs (AMD EPYC).", "Our DFT code, r²SCAN single point with band energies (56 atoms, 3×3×3 k-mesh, bands at 4 k-points): 23 s on 16 vCPUs (AMD EPYC).", "Our DFT code, r²SCAN DFPT Γ-point phonons, permittivity and Born charges with their ground state (56 atoms, 2×2×2 k-mesh, further k-points of its own for the field's response): 4.0 min on 16 vCPUs (AMD EPYC).", "pydefect, finite-size charge corrections, 20 runs: 2 to 4 s each on 4 vCPUs, summing to 47 s.", "Its runs, timed or not, include those on the perfect crystal, and the semilocal search for the defect's structures."]}}